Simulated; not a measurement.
{"series": "BH2* → BH* + H*, on the clean faces of conductors", "what_changes": "the face", "about": "These values are gathered from the members' own records, and the series may have further members that aren't given here. A pair of members is compared in the methods that have both. The methods disagree on it if two put it in opposite orders, each by more than any stated margin, and it's otherwise too close to tell if one is within that margin. Signs are counted likewise. A percentage is null where the mean size is within the margin. Agreement between methods doesn't show that they're right.", "quantities": [{"quantity": "the reaction's energy, in eV", "methods_and_checks": ["Plane-wave PAW DFT. rev-vdW-DF2 made the structures and vibrations, from starts that learned potentials proposed, and r²SCAN+rVV10, optB88-vdW and RPBE are single points on those structures. optB88-vdW is close kin to rev-vdW-DF2, so their agreement shows little, and RPBE has no dispersion, so it binds large fragments too weakly. A star marks what is adsorbed. Each fragment is alone in its cell on a clean face, where a film that grows is crowded and rough. Energies are electronic, with no zero-point energy unless they say so. Against 9 binding energies of H, O and small molecules on Ru, Rh and Ir, derived from measurements, the mean absolute error was 0.33 eV (29% of the mean size) in rev-vdW-DF2, 0.49 (43%) in r²SCAN+rVV10, 0.33 (29%) in optB88-vdW and 0.29 (25%) in RPBE. In rev-vdW-DF2, all of them were too strong. RPBE's error is mostly that of NH₃ and two alkanes, which it binds too weakly or not at all. In rev-vdW-DF2, 7 differences between them of over 0.2 eV (0.61 on average) were 25% off, and 100% had the right sign. So rev-vdW-DF2 missed our pass mark (0.2 eV and 25%, with differences under 50% off and 85% right in sign). Trends between faces are barely tested. No measured case had a halogen, a precursor or a large ligand, or was on Mo or a compound."], "members": [{"member": "Co(0001)", "rev-vdW-DF2": -0.08, "r²SCAN+rVV10": -0.01, "optB88-vdW": -0.07, "RPBE": -0.03}, {"member": "Cu(111)", "rev-vdW-DF2": 0.27, "r²SCAN+rVV10": 0.23, "optB88-vdW": 0.29, "RPBE": 0.26}, {"member": "Ir(111)", "rev-vdW-DF2": -0.43, "r²SCAN+rVV10": -0.36, "optB88-vdW": -0.52, "RPBE": -0.5}, {"member": "Ir(211)", "rev-vdW-DF2": -0.86, "r²SCAN+rVV10": -0.9, "optB88-vdW": -0.82, "RPBE": -0.82}, {"member": "Mo(110)", "rev-vdW-DF2": 0.1, "r²SCAN+rVV10": 0.04, "optB88-vdW": 0.12, "RPBE": 0.12}, {"member": "Mo(111)", "rev-vdW-DF2": 0.14, "r²SCAN+rVV10": 0.1, "optB88-vdW": 0.12, "RPBE": 0.09}, {"member": "Mo(321)", "rev-vdW-DF2": -0.11, "r²SCAN+rVV10": -0.17, "optB88-vdW": -0.13, "RPBE": -0.14}, {"member": "Ni(111)", "rev-vdW-DF2": -0.22, "r²SCAN+rVV10": -0.12, "optB88-vdW": -0.21, "RPBE": -0.16}, {"member": "Pt(111)", "rev-vdW-DF2": -0.72, "r²SCAN+rVV10": -0.69, "optB88-vdW": -0.78, "RPBE": -0.81}, {"member": "Rh(100)", "rev-vdW-DF2": -0.21, "r²SCAN+rVV10": -0.21, "optB88-vdW": -0.26, "RPBE": -0.21}, {"member": "Rh(111)", "rev-vdW-DF2": -0.19, "r²SCAN+rVV10": -0.2, "optB88-vdW": -0.18, "RPBE": -0.15}, {"member": "Rh(211)", "rev-vdW-DF2": -0.38, "r²SCAN+rVV10": -0.53, "optB88-vdW": -0.31, "RPBE": -0.35}, {"member": "Ru(0001)", "rev-vdW-DF2": -0.04, "r²SCAN+rVV10": -0.01, "optB88-vdW": -0.07, "RPBE": -0.07}, {"member": "Ru(10-11)", "rev-vdW-DF2": -0.4, "r²SCAN+rVV10": -0.45, "optB88-vdW": -0.41, "RPBE": -0.42}, {"member": "Ru(10-15)", "rev-vdW-DF2": -0.2, "r²SCAN+rVV10": -0.29, "optB88-vdW": -0.17, "RPBE": -0.2}, {"member": "W(110)", "rev-vdW-DF2": -0.02, "r²SCAN+rVV10": -0.06, "optB88-vdW": -0.02, "RPBE": -0.06}], "agreement": {"margin": 0.05, "all methods but RPBE": {"on_each_member's_sign": {"agree": 12, "disagree": 0, "too_close_to_tell": 4}, "on_each_pair's_order": {"agree": 98, "disagree": 4, "too_close_to_tell": 18}}, "all methods": {"on_each_member's_sign": {"agree": 12, "disagree": 0, "too_close_to_tell": 4}, "on_each_pair's_order": {"agree": 98, "disagree": 4, "too_close_to_tell": 18}}, "r²SCAN+rVV10 against rev-vdW-DF2": {"on_each_member's_sign": {"agree": 12, "disagree": 0, "too_close_to_tell": 4}, "on_each_pair's_order": {"agree": 101, "disagree": 0, "too_close_to_tell": 19}, "mean_difference": -0.0175, "mean_absolute_difference_as_percent_of_the_mean_size": 20.1, "mean_absolute_difference_in_changes_between_members_as_percent_of_their_mean_size": 21.9}, "optB88-vdW against rev-vdW-DF2": {"on_each_member's_sign": {"agree": 14, "disagree": 0, "too_close_to_tell": 2}, "on_each_pair's_order": {"agree": 102, "disagree": 0, "too_close_to_tell": 18}, "mean_difference": -0.00438, "mean_absolute_difference_as_percent_of_the_mean_size": 11.2, "mean_absolute_difference_in_changes_between_members_as_percent_of_their_mean_size": 13.6}, "RPBE against rev-vdW-DF2": {"on_each_member's_sign": {"agree": 13, "disagree": 0, "too_close_to_tell": 3}, "on_each_pair's_order": {"agree": 103, "disagree": 0, "too_close_to_tell": 17}, "mean_difference": -0.00625, "mean_absolute_difference_as_percent_of_the_mean_size": 13.3, "mean_absolute_difference_in_changes_between_members_as_percent_of_their_mean_size": 15.4}}}, {"quantity": "the barrier, as the rise from the reactants to the highest of them, the top and the products, in eV", "methods_and_checks": ["Plane-wave PAW DFT. rev-vdW-DF2 made the structures and vibrations, from starts that learned potentials proposed, and r²SCAN+rVV10, optB88-vdW and RPBE are single points on those structures. optB88-vdW is close kin to rev-vdW-DF2, so their agreement shows little, and RPBE has no dispersion, so it binds large fragments too weakly. A star marks what is adsorbed. Each fragment is alone in its cell on a clean face, where a film that grows is crowded and rough. Energies are electronic, with no zero-point energy unless they say so. Against 15 barriers of small molecules on Ru, Rh, Ir and NiAl, derived from measurements (three are those of functionals that match molecular beams, one of them RPBE), the mean absolute error was 0.41 eV (46% of the mean size) in rev-vdW-DF2, 0.50 (55%) in r²SCAN+rVV10, 0.35 (39%) in optB88-vdW and 0.16 (18%) in RPBE. On average rev-vdW-DF2 put the 7 from the gas 0.56 eV (77%) too low, the 5 splittings on the surface 0.29 eV (31%) too low and the 3 recombinations 0.28 eV (22%) too high. In rev-vdW-DF2, 29 differences between them of over 0.2 eV (0.87 on average) were 58% off, and 86% had the right sign. So rev-vdW-DF2 missed our pass mark (0.2 eV and 25%, with differences under 50% off and 85% right in sign). RPBE met it. Trends between faces are barely tested. No measured case had a halogen, a precursor or a large ligand, or was on Mo or a silicide."], "members": [{"member": "Co(0001)", "rev-vdW-DF2": 0.15, "r²SCAN+rVV10": 0.21, "optB88-vdW": 0.17, "RPBE": 0.18}, {"member": "Cu(111)", "rev-vdW-DF2": 0.51, "r²SCAN+rVV10": 0.5, "optB88-vdW": 0.55, "RPBE": 0.52}, {"member": "Ir(111)", "rev-vdW-DF2": 0.01, "r²SCAN+rVV10": 0.03, "optB88-vdW": 0.0, "RPBE": 0.0}, {"member": "Ir(211)", "rev-vdW-DF2": 0.04, "r²SCAN+rVV10": 0.03, "optB88-vdW": 0.04, "RPBE": 0.04}, {"member": "Mo(110)", "rev-vdW-DF2": 0.41, "r²SCAN+rVV10": 0.4, "optB88-vdW": 0.42, "RPBE": 0.38}, {"member": "Mo(111)", "rev-vdW-DF2": 0.47, "r²SCAN+rVV10": 0.46, "optB88-vdW": 0.49, "RPBE": 0.47}, {"member": "Mo(321)", "rev-vdW-DF2": 0.36, "r²SCAN+rVV10": 0.35, "optB88-vdW": 0.37, "RPBE": 0.35}, {"member": "Ni(111)", "rev-vdW-DF2": 0.13, "r²SCAN+rVV10": 0.18, "optB88-vdW": 0.15, "RPBE": 0.15}, {"member": "Pt(111)", "note": "In DFT a rough band between a minimum of the reactants and one of the products showed no saddle above both, so the top is the highest minimum on it.", "rev-vdW-DF2": 0.0, "r²SCAN+rVV10": 0.0, "optB88-vdW": 0.0, "RPBE": 0.0}, {"member": "Rh(100)", "rev-vdW-DF2": 0.13, "r²SCAN+rVV10": 0.17, "optB88-vdW": 0.09, "RPBE": 0.11}, {"member": "Rh(111)", "rev-vdW-DF2": 0.01, "r²SCAN+rVV10": 0.01, "optB88-vdW": 0.01, "RPBE": 0.03}, {"member": "Rh(211)", "rev-vdW-DF2": 0.03, "r²SCAN+rVV10": 0.01, "optB88-vdW": 0.02, "RPBE": 0.01}, {"member": "Ru(0001)", "rev-vdW-DF2": 0.19, "r²SCAN+rVV10": 0.23, "optB88-vdW": 0.14, "RPBE": 0.12}, {"member": "Ru(10-11)", "rev-vdW-DF2": 0.07, "r²SCAN+rVV10": 0.08, "optB88-vdW": 0.05, "RPBE": 0.04}, {"member": "Ru(10-15)", "rev-vdW-DF2": 0.16, "r²SCAN+rVV10": 0.15, "optB88-vdW": 0.17, "RPBE": 0.14}, {"member": "W(110)", "rev-vdW-DF2": 0.37, "r²SCAN+rVV10": 0.37, "optB88-vdW": 0.38, "RPBE": 0.34}], "agreement": {"margin": 0.05, "all methods but RPBE": {"on_each_member's_sign": {"agree": 10, "disagree": 0, "too_close_to_tell": 6}, "on_each_pair's_order": {"agree": 89, "disagree": 0, "too_close_to_tell": 31}}, "all methods": {"on_each_member's_sign": {"agree": 10, "disagree": 0, "too_close_to_tell": 6}, "on_each_pair's_order": {"agree": 89, "disagree": 0, "too_close_to_tell": 31}}, "r²SCAN+rVV10 against rev-vdW-DF2": {"on_each_member's_sign": {"agree": 11, "disagree": 0, "too_close_to_tell": 5}, "on_each_pair's_order": {"agree": 94, "disagree": 0, "too_close_to_tell": 26}, "mean_difference": 0.00875, "mean_absolute_difference_as_percent_of_the_mean_size": 9.9, "mean_absolute_difference_in_changes_between_members_as_percent_of_their_mean_size": 13.8}, "optB88-vdW against rev-vdW-DF2": {"on_each_member's_sign": {"agree": 10, "disagree": 0, "too_close_to_tell": 6}, "on_each_pair's_order": {"agree": 89, "disagree": 0, "too_close_to_tell": 31}, "mean_difference": 0.000625, "mean_absolute_difference_as_percent_of_the_mean_size": 8.9, "mean_absolute_difference_in_changes_between_members_as_percent_of_their_mean_size": 12.8}, "RPBE against rev-vdW-DF2": {"on_each_member's_sign": {"agree": 10, "disagree": 0, "too_close_to_tell": 6}, "on_each_pair's_order": {"agree": 91, "disagree": 0, "too_close_to_tell": 29}, "mean_difference": -0.01, "mean_absolute_difference_as_percent_of_the_mean_size": 10.5, "mean_absolute_difference_in_changes_between_members_as_percent_of_their_mean_size": 14.0}}}]}